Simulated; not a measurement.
{"formula": "CoBr2·4H2O", "space_group": "P2_1/c", "property": "magnetic ordering temperature, exchange couplings and magnons", "method": {"name": "r²SCAN+U+rVV10 (U = 2.3 eV on Co) fit to collinear orders' energies, with a classical Monte Carlo", "program": "The DFT code and UppASD 6.0.2", "known_error": "On oxides and fluorides with a U it was mostly too low, and came within a quarter of the measured ordering temperature for 7 of 9 in our first test but only 1 of 11 in a second, where it gave 0.1 to 2 times the measured one, and it was far too high for a ferromagnetic iodide."}, "notes": ["These values belong to the calculated collinear order, which may well not be the real one, and another order would have others.", "The couplings are from the energies of collinear orders, with the relaxed crystal held. 18 runs were made, in cells of up to 60 atoms. The k-meshes have 12 to 24 points.", "The model leaves out anisotropy, which can hold a collinear order against a small gain.", "The Curie–Weiss temperature is much rougher than an ordering temperature, and can have the wrong sign where couplings compete.", "A coupling's neighbours are the number of such pairs that an atom of its first site has, on average.", "With the same couplings, quantum spins S would have mean-field and Curie–Weiss temperatures (S + 1)/S times as large as these classical ones.", "With a U the couplings and magnons may still be too strong. Classical spins order too low, which can hide that in the temperature.", "The remaining notes are on the crystal's structure and ground state.", "In our tests on oxides, the gap in r²SCAN with a U missed measured ones by 0.5 eV on average, and was about as often too wide as too narrow.", "r²SCAN+U+rVV10 can choose the wrong magnetic order, or give one to a crystal that really has none."], "caution": "Some of these results are doubtful; see the notes after them.", "structure": {"cell": {"a": 6.139, "b": 6.911, "c": 8.49, "beta": 110.31}, "sites": [["Co", "2a", 0, 0, 0], ["O", "4e", 0.0093, 0.006, 0.2461], ["O", "4e", 0.2352, 0.2247, 0.0559], ["H", "4e", 0.1095, 0.5611, 0.2151], ["H", "4e", 0.1111, 0.5714, 0.8385], ["H", "4e", 0.3198, 0.2438, 0.979], ["H", "4e", 0.3578, 0.2184, 0.1662], ["Br", "4e", 0.3334, 0.7383, 0.0873]], "relaxed_in": "r²SCAN+U+rVV10 (U = 2.3 eV on Co)", "starting_structure": "a calculated one from the Materials Project"}, "values": {"curie_temperature_K": null, "mean_field_temperature_K": null, "curie_weiss_temperature_K": -2.5, "model_keeps_the_order": false, "magnon_bandwidth_meV": null, "mean_spins_with_what_they_induce_μB": {"Co": 3.0}, "chief_couplings": [{"pair": "Co–Co", "distance_Å": 6.14, "neighbours": 2, "J_meV": -0.16}, {"pair": "Co–Co", "distance_Å": 6.91, "neighbours": 2, "J_meV": -0.11}, {"pair": "Co–Co", "distance_Å": 7.04, "neighbours": 4, "J_meV": 0.01}, {"pair": "Co–Co", "distance_Å": 9.24, "neighbours": 2, "J_meV": -0.07}]}, "ground_state": {"method": "r²SCAN+U+rVV10", "program": "dft", "energy_above_hull_meV_per_atom": 4, "magnetic_order": "ferromagnetic", "kind_of_order_is_decided_in_this_method": false}, "notes_on_the_results": {"notes": ["They are fitted to E = −Σ J e·e over pairs of unit vectors, so a positive J favours parallel spins. There are 7 couplings, out to 9.2 Å, which take in those of longer bonds. Of the couplings, 3 are too small to tell from none, and taken as none. The fit has no separate term for one bond within that reach, at 9.24 Å, so its coupling is either missing or taken in by others. The fit misses the energies by 0.01 meV per spin, where those energies span 0.56 meV per spin. One of the orders lies 0.54 meV per spin below the calculated order.", "All of one atom's couplings add up to: Co −0.66 meV.", "Cooled in UppASD, the model ends in a spiral or canted state, 0.54 meV per spin below this order. In that state the Co–Co pairs at 6.14 Å that are parallel in this order have a mean cosine of −0.98, and the Co–Co pairs at 6.91 Å that are parallel in this order have a mean cosine of −0.96.", "In a classical Monte Carlo (UppASD) the cooled state orders at 0.34 K, against 1.6 K in mean field. Since that state isn't the collinear order that was calculated, neither of its temperatures is given as a value. In one direction its order has next to no stiffness, since its layers or chains are hardly coupled or since couplings cancel, and a lone layer or chain of such spins never quite orders. So the Monte Carlo's figure is only an estimate: the temperature at which the order spreads across the finite sample that was simulated, or across one of its layers. Whether and where the real crystal orders would depend on its anisotropy and on quantum fluctuations, which are left out.", "The remaining notes are on the crystal's structure and ground state.", "The magnetic order is undecided, since the lowest states are too close to rank with confidence.", "The gap depends on the order: in r²SCAN+U+rVV10 and on the same k-points, another state, with opposed spins and no net moment, has a gap that is 0.08 eV wider."]}, "run_times": {"this_property": ["r²SCAN+U+rVV10 single point, 18 runs (spin-polarised): from 8 s (30 atoms, 24 k-points) to 21 s (60 atoms, 18 k-points) on 16 vCPUs (AMD EPYC), summing to 4.5 min.", "UppASD, classical Heisenberg Monte Carlo temperature scan with the model's ground state (2 spins and 10 couplings per cell, supercells of some thousands of spins): 2.7 min on 16 vCPUs (AMD EPYC).", "Together these used 1.9 vCPU-hours."]}}